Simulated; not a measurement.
{"formula": "IrAl2", "space_group": "Pnma", "property": "orbital make-up of the electronic states", "method": {"name": "r²SCAN, with Löwdin's projections of the states", "program": "our DFT code", "known_error": "In our tests on 61 crystals, our DFT code and VASP agreed within 0.05 eV on a centre and 1 point on a share nine times in ten, but another choice of orbitals often changes a share by 10 to 60% of itself, and typically moves a centre by 0.1 eV, or by 0.3 for an early metal's d and 0.7 for a metal's p."}, "notes": ["Our DFT code projects the states on free atoms' orbitals, made orthogonal by Löwdin's method, and our own script averages over energy, so counts and shares are approximate.", "A shell's centre is the mean energy of the middle 80% of its filled states, over all its element's atoms, and its marks are the means around their 10% and 90% points. Its count includes its share of the bonds, so a formally empty shell has one too.", "Energies are from the Fermi level, and states are counted down to −12 eV, or −17 for Al 3p. A shell may have gaps between its marks, so its centre is a mean and needn't be a level. Weight in a distant band can pull a mark far out, and the centre too.", "Densities of states are of both spins, and are converged to about 5%, except beside narrow peaks and in dips. Those at the Fermi level are averaged over about 0.1 eV, so beside a steep edge they take in its tail.", "The rest of the states lies in shells that aren't named, such as most elements' outer s, or in no orbital, as between the atoms. Most metals' empty p shells aren't projected on, so their neighbours' counts and shares take in part of that weight.", "These states are calculated without spin–orbit coupling, which would split Ir 5d."], "structure": {"cell": {"a": 5.657, "b": 3.881, "c": 8.061}, "sites": [["Ir", "4c", 0.2487, 0.25, 0.1632], ["Al", "4c", 0.3477, 0.25, 0.4699], ["Al", "4c", 0.4398, 0.25, 0.8499]], "relaxed_in": "r²SCAN", "starting_structure": "a calculated one from the Open Quantum Materials Database"}, "values": {"filled_shells": {"Ir 5d": {"electrons_per_atom": 8.2, "centre_eV": -3.28, "lower_mark_eV": -5.5, "upper_mark_eV": -1.5}, "Al 3p": {"electrons_per_atom": 2.1, "centre_eV": -4.31, "lower_mark_eV": -8.4, "upper_mark_eV": -0.9}}, "states_at_the_fermi_level_per_eV_per_atom": 0.22, "mean_states_per_eV_per_atom_in_ranges_from_the_fermi_level": {"−1.5 to 0 eV": 0.4, "−0.3 to 0 eV": 0.26, "0 to 0.3 eV": 0.21, "0 to 1.5 eV": 0.18}, "shares_at_the_fermi_level_percent": {"Al 3p": 50, "Ir 5d": 34, "the rest": 16}, "states_at_the_fermi_level_per_eV_per_atom_of_its_element": {"Ir 5d": 0.22, "Al 3p": 0.17}}, "ground_state": {"method": "r²SCAN", "program": "our DFT code", "energy_above_hull_meV_per_atom": 38, "magnetic_order": "none"}, "repeats": [{"of": "the analysis of the shells", "report": ["Our own script projected VASP's r²SCAN states of our DFT code's structure on free atoms' orbitals, made orthogonal by Löwdin's method, so counts and shares are approximate.", "Filled states per atom, of the shells that this analysis covers, with their centre, and in brackets their mean energies around the 10% and the 90% mark: Ir 5d, 8.2 electrons at −3.28 eV (−5.49 to −1.46); Al 3p, 2.1 electrons at −4.31 eV (−8.45 to −0.85).", "Energies are from the Fermi level, and states are counted down to −12 eV, or −17 for Al 3p. A shell may have gaps between its marks, and a little weight in a distant band can pull either one far out."]}, {"of": "the analysis of the Fermi level", "report": ["Our own script projected VASP's r²SCAN states of our DFT code's structure on free atoms' orbitals, made orthogonal by Löwdin's method, so counts and shares are approximate.", "States at the Fermi level, per eV and per atom of each element: Ir 5d 0.223 and Al 3p 0.168. So the states there are 34% Ir 5d, 51% Al 3p and 16% in other orbitals.", "All the states, of both spins, per eV and atom: 0.221 at the Fermi level. Below it they average 0.257 over 0.3 eV and 0.400 over 1.5 eV, and above it 0.210 and 0.183.", "Within 1.5 eV of the Fermi level, and averaged over about 0.1 eV, that density is highest (0.62) at the lower end of that range. It is lowest (0.17) at +0.70 eV."]}], "notes_on_the_results": {"notes": ["Within 1.5 eV of the Fermi level the density of states, per eV and atom and averaged over about 0.1 eV, is highest (0.62) at the lower end of that range. Within 1.5 eV of the Fermi level it is lowest (0.17) at +0.70 eV.", "The remaining notes are on the crystal's structure and ground state.", "The crystal lies 38 meV per atom above another structure of this formula, one built by analogy with a form of IrGa₂, in space group Cmcm."]}, "run_times": {"this_property": ["Our DFT code, r²SCAN single point with density of states (12 atoms, 315 k-points, 1,632-point k-mesh for the density of states): 18 s on 16 vCPUs (AMD EPYC)."]}}